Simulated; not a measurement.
{"formula": "YHO", "space_group": "F-43m", "property": "Bader charges", "method": {"name": "r²SCAN, with Bader's analysis of the density", "program": "our DFT code", "known_error": "In our tests on over 100 crystals, our DFT code's and VASP's mean charges of an element differed by 0.01 e in the median, and by about 0.3 e at most, in perchlorates, where our DFT code's match a calculation with all the electrons."}, "notes": ["A Bader charge is not an oxidation state: in a salt it's usually smaller, and in an alloy it also counts how the atoms share the space.", "Our own script averages the atoms' charges, and gives any maximum of the density on a bond between two like atoms of a non-metal or metalloid to those atoms.", "The remaining notes are on the crystal's structure and ground state.", "The gap in r²SCAN is typically 20 to 30% too narrow, by our tests."], "values": {"mean_charges_e": {"Y": 2.16, "O": -1.45, "H": -0.71}, "mean_basin_volumes_Å3": {"Y": 12.8, "O": 15.2, "H": 8.7}}, "structure": {"cell": {"a": 5.277}, "sites": [["Y", "4a", 0, 0, 0], ["O", "4c", 0.25, 0.25, 0.25], ["H", "4d", 0.75, 0.75, 0.75]], "relaxed_in": "r²SCAN", "starting_structure": "a calculated one from the Open Quantum Materials Database"}, "ground_state": {"method": "r²SCAN", "program": "our DFT code", "energy_above_hull_meV_per_atom": 0, "magnetic_order": "none"}, "run_times": {"this_property": ["Our DFT code, r²SCAN single point with Bader charges (3 atoms, 1,024 k-points): 3 s on 4 vCPUs (Intel Xeon)."]}}